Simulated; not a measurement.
{"material": "amorphous Zr₀.₉Sc₀.₁O₁.₉₅ on InAs", "family": "amorphous insulators on silicon, germanium and other cubic channels", "design": {"channel": "InAs", "host": "Zr", "guest": "Sc", "share": 0.1, "nitrogen": 0}, "what": "one periodic stack of amorphous Zr₀.₉Sc₀.₁O₁.₉₅ and InAs(001), with two interfaces", "formula": "In48Sc6Zr49As40O119", "method": "A stack is periodic, with two abrupt interfaces on InAs(001), and has no native oxide, interlayer, hydrogen or fixed charge. Both of the channel's faces end in In. The insulator has just enough extra anions to take the electrons of the faces' cut bonds. The insulator was melted and quenched between the faces by the learned potential PET-MAD, with every mass set to 25 u, under restraints that keep the channel whole, its back bonds free of anions, the anions apart and the film unpolarised. Then r²SCAN relaxed it for up to about eight steps at one k-point, with the channel's inner planes held, and lined up the two sides by the potentials at their atoms. The insulator's edges are medians over 6 cells of the glass alone, which PET-MAD quenched and r²SCAN relaxed. They are from PBE0 with 1/ε∞ of exact exchange, in one snapshot of PET-MAD's zero-point and 300 K vibrations. The channel's edges are HSE06's at r²SCAN's lattice, with the valence edge raised as spin–orbit coupling raises r²SCAN's. The code is our DFT code, but for the channel's lattice and spin–orbit shift and the glass's ε∞, which are VASP's.", "check_against_measurements": {"summary": "This method failed its check, against internal photoemission from one group on 12 channels and photoemission from seven groups on silicon. Between channels, a change in the insulator's conduction edge over the channel's valence edge was 0.68 eV off (root mean square), where 0.5 was allowed and predicting no change gives 0.70. A change of insulator was 0.69 eV off for electrons, against 0.64, and 0.87 for holes, against 0.92. Without silica, both were about twice as far off as predicting no change. Against internal photoemission, the conduction edges of insulators other than silica lay 0.5 eV too low on silicon, on average, and 0.5 eV too high on germanium. Barriers for holes were 0.7 eV too high on average, and Al₂O₃'s and HfO₂'s on silicon 0.9 to 2.3 eV too high. Nine of the alloy channels weren't compared, SiGe among them. The channel's gap, which the barrier for electrons subtracts, is unchecked, as are the density, the permittivity and the bonds.", "properties": {}}, "caveats": ["The potential feels no long-range field, and it sets where the ions near the interface end up, and so the interface's dipole. Melting eight pairs again in r²SCAN moved their mean barriers by up to 0.7 eV, and the standard errors leave that out.", "A stack has a gap if r²SCAN gives it over 0.3 eV at its one k-point. The others are averaged in, and the mean is unsound if they are the majority.", "By our own rule, a cell is partly crystallised if its cations' strongest Bragg peak is over half a perfect crystal's. Glassy ones have 0.15 to 0.4 of it, and some lie between.", "The hybrid's gaps of these glasses can miss those of real films by about 2 eV either way. Silica's is 9.9 eV against a measured 8.9 (Afanas'ev and Stesmans, 2000)."], "this_stack": {"electron_barrier_ev": 2.975, "hole_barrier_ev": 2.41, "r2scan_gap_at_one_k_point_ev": 1.192}, "mean_of_all_stacks": {"electron_barrier_ev": 2.881, "hole_barrier_ev": 2.504, "percent_with_a_gap": 100.0}, "partly_crystallised": false, "strongest_bragg_peak_of_the_cations": 0.4, "mean_atom_of_the_channel_faces": {"bonds_to_insulator_anions": 2.375, "bonds_to_insulator_cations": 0.062, "bonds_along_the_face": 0.0, "share_with_under_four_bonds": 0.188}, "largest_force_left_ev_angstrom": 0.234, "quench_ps": 13.8, "structure_from_learned_potential": {"lattice_angstrom": [[12.219, 0.0, 0.0], [0.0, 12.219, 0.0], [0.0, 0.0, 33.876]], "sites_fractional": [["In", 0.0043, 0.0427, 0.4493], ["In", 0.246, 0.2599, 0.4614], ["In", 0.0102, 0.4749, 0.4479], ["In", 0.2253, 0.7304, 0.453], ["In", 0.559, 0.043, 0.4377], ["In", 0.7884, 0.2498, 0.4508], ["In", 0.5565, 0.5632, 0.4426], ["In", 0.804, 0.7682, 0.4522], ["As", 0.1478, 0.3713, 0.4031], ["As", 0.3805, 0.1375, 0.4123], ["As", 0.1274, 0.8868, 0.4116], ["As", 0.3799, 0.6388, 0.4075], ["As", 0.6396, 0.3813, 0.412], ["As", 0.8844, 0.1375, 0.3955], ["As", 0.646, 0.8713, 0.4056], ["As", 0.8923, 0.621, 0.4063], ["In", 0.0149, 0.263, 0.3571], ["In", 0.257, 0.0037, 0.3637], ["In", 0.0084, 0.7581, 0.362], ["In", 0.2613, 0.5082, 0.3602], ["In", 0.5047, 0.2608, 0.363], ["In", 0.7549, 0.0027, 0.3583], ["In", 0.5061, 0.7601, 0.3603], ["In", 0.756, 0.5048, 0.3614], ["As", 0.125, 0.125, 0.3156], ["As", 0.375, 0.375, 0.3156], ["As", 0.125, 0.625, 0.3156], ["As", 0.375, 0.875, 0.3156], ["As", 0.625, 0.125, 0.3156], ["As", 0.875, 0.375, 0.3156], ["As", 0.625, 0.625, 0.3156], ["As", 0.875, 0.875, 0.3156], ["In", 0.0, 0.0, 0.2705], ["In", 0.25, 0.25, 0.2705], ["In", 0.0, 0.5, 0.2705], ["In", 0.25, 0.75, 0.2705], ["In", 0.5, 0.0, 0.2705], ["In", 0.75, 0.25, 0.2705], ["In", 0.5, 0.5, 0.2705], ["In", 0.75, 0.75, 0.2705], ["As", 0.125, 0.375, 0.2254], ["As", 0.375, 0.125, 0.2254], ["As", 0.125, 0.875, 0.2254], ["As", 0.375, 0.625, 0.2254], ["As", 0.625, 0.375, 0.2254], ["As", 0.875, 0.125, 0.2254], ["As", 0.625, 0.875, 0.2254], ["As", 0.875, 0.625, 0.2254], ["In", 0.0, 0.25, 0.1803], ["In", 0.25, 0.0, 0.1803], ["In", 0.0, 0.75, 0.1803], ["In", 0.25, 0.5, 0.1803], ["In", 0.5, 0.25, 0.1803], ["In", 0.75, 0.0, 0.1803], ["In", 0.5, 0.75, 0.1803], ["In", 0.75, 0.5, 0.1803], ["As", 0.125, 0.125, 0.1353], ["As", 0.375, 0.375, 0.1353], ["As", 0.125, 0.625, 0.1353], ["As", 0.375, 0.875, 0.1353], ["As", 0.625, 0.125, 0.1353], ["As", 0.875, 0.375, 0.1353], ["As", 0.625, 0.625, 0.1353], ["As", 0.875, 0.875, 0.1353], ["In", 0.999, 0.0033, 0.0924], ["In", 0.2468, 0.2529, 0.0894], ["In", 0.9945, 0.502, 0.0884], ["In", 0.2482, 0.7598, 0.0878], ["In", 0.485, 0.0098, 0.0879], ["In", 0.7413, 0.2584, 0.0921], ["In", 0.4938, 0.5072, 0.0896], ["In", 0.7489, 0.7483, 0.0907], ["As", 0.1331, 0.3875, 0.0433], ["As", 0.3491, 0.1272, 0.0367], ["As", 0.1214, 0.8949, 0.0443], ["As", 0.3856, 0.6432, 0.0431], ["As", 0.6041, 0.3642, 0.046], ["As", 0.8819, 0.1452, 0.0503], ["As", 0.6164, 0.8741, 0.0457], ["As", 0.8486, 0.6097, 0.0412], ["In", 0.0035, 0.2642, 0.0013], ["In", 0.2019, 0.0344, 0.9829], ["In", 0.0037, 0.7364, 0.0148], ["In", 0.2511, 0.5244, 0.9985], ["In", 0.4488, 0.2846, 0.9971], ["In", 0.7654, 0.9994, 0.0171], ["In", 0.5586, 0.7096, 0.9956], ["In", 0.7105, 0.4725, 0.9927], ["O", 0.5669, 0.5582, 0.9687], ["O", 0.9448, 0.1441, 0.7421], ["O", 0.9949, 0.9322, 0.6762], ["O", 0.4637, 0.657, 0.8059], ["O", 0.0826, 0.6436, 0.8973], ["O", 0.7702, 0.3789, 0.7836], ["O", 0.3877, 0.8625, 0.7503], ["O", 0.1178, 0.3514, 0.6263], ["O", 0.1137, 0.0069, 0.8704], ["O", 0.5391, 0.4536, 0.8823], ["Zr", 0.6851, 0.4649, 0.6719], ["O", 0.3369, 0.3234, 0.5068], ["O", 0.6563, 0.5485, 0.7826], ["O", 0.8299, 0.4342, 0.6315], ["O", 0.8457, 0.7354, 0.5133], ["O", 0.0966, 0.7337, 0.5432], ["O", 0.6527, 0.6729, 0.4722], ["O", 0.7968, 0.7057, 0.7748], ["O", 0.105, 0.1681, 0.4769], ["O", 0.5407, 0.4759, 0.7042], ["Zr", 0.5226, 0.191, 0.8035], ["Zr", 0.8288, 0.9537, 0.6809], ["O", 0.9808, 0.7713, 0.9549], ["Zr", 0.3891, 0.7181, 0.8584], ["O", 0.1903, 0.2031, 0.7621], ["O", 0.3889, 0.3888, 0.6131], ["Sc", 0.0565, 0.9936, 0.7387], ["Zr", 0.4312, 0.5215, 0.925], ["O", 0.0025, 0.7771, 0.8189], ["Sc", 0.2834, 0.9444, 0.8952], ["O", 0.9931, 0.614, 0.7562], ["Zr", 0.6671, 0.7108, 0.5322], ["Zr", 0.6123, 0.2963, 0.9056], ["Zr", 0.2864, 0.3522, 0.5604], ["O", 0.775, 0.5339, 0.7103], ["Zr", 0.1529, 0.4308, 0.6764], ["Zr", 0.3262, 0.3027, 0.7453], ["O", 0.9221, 0.9557, 0.5482], ["O", 0.4771, 0.6852, 0.9103], ["O", 0.2826, 0.8653, 0.6771], ["Zr", 0.8844, 0.3141, 0.8256], ["O", 0.7516, 0.0829, 0.561], ["O", 0.1403, 0.5875, 0.6639], ["Zr", 0.0437, 0.2775, 0.7511], ["Zr", 0.1549, 0.7337, 0.938], ["O", 0.3788, 0.4268, 0.974], ["Zr", 0.9423, 0.6439, 0.8643], ["O", 0.938, 0.2697, 0.8853], ["O", 0.8046, 0.9629, 0.6221], ["Sc", 0.9018, 0.0836, 0.5919], ["O", 0.7424, 0.0727, 0.7069], ["O", 0.69, 0.3186, 0.7021], ["Zr", 0.9483, 0.7739, 0.7647], ["O", 0.8878, 0.9275, 0.7421], ["O", 0.5821, 0.0493, 0.8322], ["O", 0.0966, 0.8313, 0.7444], ["O", 0.5401, 0.8169, 0.844], ["O", 0.6495, 0.782, 0.5904], ["O", 0.4834, 0.2488, 0.9386], ["O", 0.5297, 0.2181, 0.6552], ["Zr", 0.2554, 0.702, 0.6553], ["O", 0.8913, 0.7166, 0.5993], ["Zr", 0.5762, 0.8262, 0.9032], ["Zr", 0.5107, 0.6909, 0.604], ["O", 0.5518, 0.6922, 0.737], ["O", 0.9782, 0.5215, 0.5586], ["O", 0.4467, 0.9133, 0.9085], ["O", 0.4865, 0.2423, 0.8626], ["O", 0.1458, 0.6606, 0.9925], ["Zr", 0.6089, 0.1784, 0.7066], ["Zr", 0.953, 0.307, 0.6328], ["O", 0.2866, 0.0357, 0.6276], ["O", 0.2255, 0.993, 0.7726], ["O", 0.4346, 0.0726, 0.7717], ["Zr", 0.7384, 0.0526, 0.8628], ["O", 0.9022, 0.3565, 0.476], ["O", 0.2322, 0.9693, 0.5419], ["O", 0.9078, 0.0458, 0.8851], ["O", 0.3604, 0.2655, 0.804], ["O", 0.061, 0.4223, 0.9125], ["O", 0.1563, 0.241, 0.5504], ["O", 0.8714, 0.9263, 0.4649], ["Sc", 0.6111, 0.4003, 0.7548], ["O", 0.3895, 0.8228, 0.591], ["Zr", 0.4115, 0.6062, 0.7514], ["O", 0.5197, 0.6604, 0.5468], ["Zr", 0.679, 0.4917, 0.8402], ["O", 0.1685, 0.8065, 0.6154], ["O", 0.8429, 0.9564, 0.968], ["Zr", 0.811, 0.0727, 0.7688], ["Zr", 0.0409, 0.1477, 0.9004], ["O", 0.3516, 0.5596, 0.8655], ["O", 0.1136, 0.6087, 0.4705], ["O", 0.2388, 0.5096, 0.558], ["O", 0.6825, 0.8946, 0.5258], ["O", 0.3422, 0.1781, 0.7024], ["O", 0.1713, 0.0405, 0.6992], ["Zr", 0.8535, 0.5608, 0.5904], ["Zr", 0.1335, 0.5253, 0.7846], ["O", 0.4825, 0.9916, 0.6929], ["O", 0.6956, 0.1615, 0.9016], ["O", 0.3601, 0.6219, 0.6212], ["O", 0.0635, 0.5487, 0.8368], ["Zr", 0.8868, 0.406, 0.919], ["O", 0.6585, 0.1535, 0.7665], ["O", 0.0709, 0.148, 0.9603], ["O", 0.2597, 0.7742, 0.8909], ["Zr", 0.6307, 0.7167, 0.7969], ["Zr", 0.1143, 0.5611, 0.529], ["Zr", 0.3263, 0.018, 0.7241], ["Zr", 0.5633, 0.8397, 0.7117], ["Zr", 0.8413, 0.5318, 0.7664], ["O", 0.6753, 0.7703, 0.9516], ["O", 0.6825, 0.113, 0.4708], ["O", 0.8997, 0.1642, 0.6444], ["Zr", 0.9469, 0.7962, 0.5528], ["O", 0.7142, 0.8446, 0.6911], ["Zr", 0.4215, 0.933, 0.6369], ["Zr", 0.3779, 0.2448, 0.6449], ["O", 0.7112, 0.385, 0.9413], ["O", 0.2484, 0.6489, 0.7734], ["O", 0.3986, 0.4526, 0.7694], ["O", 0.0128, 0.3443, 0.6923], ["O", 0.716, 0.9148, 0.8957], ["O", 0.0756, 0.0487, 0.6049], ["Sc", 0.427, 0.5015, 0.6581], ["O", 0.7309, 0.5744, 0.556], ["O", 0.7621, 0.3688, 0.8684], ["O", 0.229, 0.4391, 0.8231], ["Zr", 0.1748, 0.4946, 0.8833], ["Zr", 0.341, 0.1996, 0.8929], ["O", 0.3218, 0.3726, 0.8913], ["Zr", 0.9709, 0.9325, 0.8465], ["O", 0.5634, 0.3691, 0.8119], ["O", 0.5382, 0.0062, 0.6066], ["O", 0.8499, 0.5338, 0.8286], ["O", 0.2647, 0.5746, 0.9351], ["O", 0.1923, 0.8973, 0.9462], ["O", 0.3466, 0.6146, 0.6966], ["Zr", 0.14, 0.9491, 0.65], ["O", 0.9041, 0.804, 0.8823], ["O", 0.2915, 0.0899, 0.9321], ["Zr", 0.7895, 0.0185, 0.507], ["O", 0.1741, 0.2113, 0.8721], ["O", 0.6008, 0.8765, 0.7722], ["O", 0.3356, 0.2035, 0.588], ["O", 0.8661, 0.5652, 0.9082], ["O", 0.3221, 0.0724, 0.8511], ["Zr", 0.47, 0.9354, 0.8044], ["Zr", 0.8304, 0.8286, 0.9358], ["O", 0.9429, 0.2473, 0.5731], ["Zr", 0.4001, 0.4077, 0.8359], ["O", 0.4992, 0.7927, 0.6571], ["O", 0.9003, 0.3761, 0.9762], ["O", 0.8994, 0.1437, 0.4945], ["O", 0.8221, 0.961, 0.8168], ["O", 0.5794, 0.5555, 0.6338], ["Zr", 0.1734, 0.114, 0.8179], ["Sc", 0.241, 0.822, 0.7758], ["O", 0.9758, 0.4106, 0.7777], ["O", 0.2945, 0.7496, 0.507], ["O", 0.0378, 0.015, 0.7997], ["O", 0.3309, 0.8533, 0.8259], ["O", 0.6703, 0.6519, 0.8509], ["Zr", 0.6738, 0.9486, 0.5858], ["O", 0.1752, 0.408, 0.74], ["O", 0.8084, 0.1708, 0.82], ["Zr", 0.0075, 0.2668, 0.5164], ["O", 0.0931, 0.4075, 0.5017], ["Zr", 0.2096, 0.0987, 0.5756], ["Zr", 0.2515, 0.8149, 0.5564], ["O", 0.0309, 0.2322, 0.8117], ["O", 0.3163, 0.378, 0.6832], ["O", 0.5024, 0.2694, 0.7436]]}, "structure_after_r2scan": {"lattice_angstrom": [[12.219, 0.0, 0.0], [0.0, 12.219, 0.0], [0.0, 0.0, 33.876]], "sites_fractional": [["In", 0.9988, 0.0301, 0.4505], ["In", 0.2263, 0.2677, 0.4684], ["In", 0.0036, 0.4622, 0.447], ["In", 0.2174, 0.7158, 0.4538], ["In", 0.5486, 0.0369, 0.4385], ["In", 0.7821, 0.2392, 0.4527], ["In", 0.5473, 0.5505, 0.4438], ["In", 0.7953, 0.7588, 0.4525], ["As", 0.1454, 0.3622, 0.4028], ["As", 0.3736, 0.1388, 0.4145], ["As", 0.1263, 0.879, 0.4125], ["As", 0.3756, 0.6316, 0.4075], ["As", 0.6363, 0.374, 0.4123], ["As", 0.8805, 0.1296, 0.3971], ["As", 0.6401, 0.8671, 0.4066], ["As", 0.8885, 0.615, 0.4064], ["In", 0.0083, 0.2562, 0.3579], ["In", 0.2567, 0.003, 0.3651], ["In", 0.0054, 0.7546, 0.3627], ["In", 0.2564, 0.5034, 0.3605], ["In", 0.5002, 0.2549, 0.3638], ["In", 0.7501, 0.9981, 0.3591], ["In", 0.5022, 0.7559, 0.3609], ["In", 0.752, 0.5009, 0.3618], ["As", 0.125, 0.125, 0.3156], ["As", 0.375, 0.375, 0.3156], ["As", 0.125, 0.625, 0.3156], ["As", 0.375, 0.875, 0.3156], ["As", 0.625, 0.125, 0.3156], ["As", 0.875, 0.375, 0.3156], ["As", 0.625, 0.625, 0.3156], ["As", 0.875, 0.875, 0.3156], ["In", 0.0, 0.0, 0.2705], ["In", 0.25, 0.25, 0.2705], ["In", 0.0, 0.5, 0.2705], ["In", 0.25, 0.75, 0.2705], ["In", 0.5, 0.0, 0.2705], ["In", 0.75, 0.25, 0.2705], ["In", 0.5, 0.5, 0.2705], ["In", 0.75, 0.75, 0.2705], ["As", 0.125, 0.375, 0.2254], ["As", 0.375, 0.125, 0.2254], ["As", 0.125, 0.875, 0.2254], ["As", 0.375, 0.625, 0.2254], ["As", 0.625, 0.375, 0.2254], ["As", 0.875, 0.125, 0.2254], ["As", 0.625, 0.875, 0.2254], ["As", 0.875, 0.625, 0.2254], ["In", 0.0, 0.25, 0.1803], ["In", 0.25, 0.0, 0.1803], ["In", 0.0, 0.75, 0.1803], ["In", 0.25, 0.5, 0.1803], ["In", 0.5, 0.25, 0.1803], ["In", 0.75, 0.0, 0.1803], ["In", 0.5, 0.75, 0.1803], ["In", 0.75, 0.5, 0.1803], ["As", 0.125, 0.125, 0.1353], ["As", 0.375, 0.375, 0.1353], ["As", 0.125, 0.625, 0.1353], ["As", 0.375, 0.875, 0.1353], ["As", 0.625, 0.125, 0.1353], ["As", 0.875, 0.375, 0.1353], ["As", 0.625, 0.625, 0.1353], ["As", 0.875, 0.875, 0.1353], ["In", 0.9985, 0.0034, 0.0919], ["In", 0.2512, 0.2469, 0.089], ["In", 0.9915, 0.5026, 0.0883], ["In", 0.2505, 0.7581, 0.0868], ["In", 0.4905, 0.0022, 0.0867], ["In", 0.7456, 0.2538, 0.0921], ["In", 0.4954, 0.5063, 0.089], ["In", 0.7448, 0.7496, 0.0887], ["As", 0.127, 0.3782, 0.0457], ["As", 0.3504, 0.1157, 0.0371], ["As", 0.1234, 0.8947, 0.0443], ["As", 0.3847, 0.6371, 0.0414], ["As", 0.6059, 0.3589, 0.0479], ["As", 0.8785, 0.138, 0.0481], ["As", 0.6031, 0.8586, 0.041], ["As", 0.8459, 0.6058, 0.0414], ["In", 0.0055, 0.2552, 0.0002], ["In", 0.2044, 0.0209, 0.9804], ["In", 0.0004, 0.7366, 0.0173], ["In", 0.2407, 0.5141, 0.0016], ["In", 0.45, 0.2771, 0.0002], ["In", 0.7523, 0.9924, 0.0185], ["In", 0.5437, 0.6794, 0.9854], ["In", 0.716, 0.452, 0.992], ["O", 0.5631, 0.5184, 0.9694], ["O", 0.9331, 0.122, 0.7439], ["O", 0.9819, 0.9063, 0.6763], ["O", 0.4509, 0.6023, 0.8134], ["O", 0.0697, 0.6204, 0.9007], ["O", 0.7629, 0.3555, 0.7834], ["O", 0.3742, 0.8375, 0.7525], ["O", 0.1176, 0.3303, 0.6278], ["O", 0.1025, 0.9875, 0.8707], ["O", 0.5313, 0.4341, 0.8824], ["Zr", 0.682, 0.4398, 0.6719], ["O", 0.3307, 0.3103, 0.5132], ["O", 0.6508, 0.5277, 0.7848], ["O", 0.8253, 0.4144, 0.631], ["O", 0.8383, 0.7172, 0.5125], ["O", 0.0867, 0.7122, 0.5432], ["O", 0.644, 0.6635, 0.4714], ["O", 0.7837, 0.6883, 0.7762], ["O", 0.0948, 0.1567, 0.4781], ["O", 0.5396, 0.4487, 0.7038], ["Zr", 0.5122, 0.1714, 0.8047], ["Zr", 0.8145, 0.9226, 0.6824], ["O", 0.9775, 0.7617, 0.9565], ["Zr", 0.3777, 0.7012, 0.8633], ["O", 0.1796, 0.1821, 0.7637], ["O", 0.3815, 0.3681, 0.6163], ["Sc", 0.0434, 0.9722, 0.7384], ["Zr", 0.4179, 0.4855, 0.9268], ["O", 0.9933, 0.7546, 0.8206], ["Sc", 0.2845, 0.9199, 0.8939], ["O", 0.9811, 0.5935, 0.7584], ["Zr", 0.6594, 0.6923, 0.5317], ["Zr", 0.6096, 0.2747, 0.9057], ["Zr", 0.2751, 0.3345, 0.5664], ["O", 0.7668, 0.5076, 0.7126], ["Zr", 0.1484, 0.4095, 0.6784], ["Zr", 0.3174, 0.2805, 0.7475], ["O", 0.9101, 0.9363, 0.5499], ["O", 0.4736, 0.6505, 0.9164], ["O", 0.2719, 0.8401, 0.6784], ["Zr", 0.8711, 0.2887, 0.8263], ["O", 0.7421, 0.0643, 0.5622], ["O", 0.134, 0.5654, 0.6658], ["Zr", 0.0329, 0.2563, 0.7518], ["Zr", 0.1452, 0.7164, 0.9399], ["O", 0.3636, 0.4095, 0.9783], ["Zr", 0.9322, 0.6236, 0.8662], ["O", 0.9258, 0.2494, 0.8856], ["O", 0.7914, 0.9445, 0.6239], ["Sc", 0.8914, 0.0644, 0.594], ["O", 0.7289, 0.0434, 0.7082], ["O", 0.6848, 0.2928, 0.7024], ["Zr", 0.9377, 0.7529, 0.7665], ["O", 0.8759, 0.9048, 0.7429], ["O", 0.573, 0.0253, 0.832], ["O", 0.0835, 0.8111, 0.7455], ["O", 0.5308, 0.7854, 0.837], ["O", 0.6424, 0.7605, 0.5902], ["O", 0.4823, 0.2538, 0.941], ["O", 0.521, 0.1933, 0.657], ["Zr", 0.2502, 0.678, 0.6566], ["O", 0.8835, 0.6899, 0.5973], ["Zr", 0.5903, 0.7682, 0.8951], ["Zr", 0.505, 0.6652, 0.6042], ["O", 0.5326, 0.6706, 0.7418], ["O", 0.9698, 0.4884, 0.5557], ["O", 0.4408, 0.8508, 0.8977], ["O", 0.4884, 0.2088, 0.8648], ["O", 0.1419, 0.6567, 0.9964], ["Zr", 0.6011, 0.1556, 0.7079], ["Zr", 0.949, 0.2882, 0.6333], ["O", 0.2742, 0.0017, 0.6261], ["O", 0.2143, 0.972, 0.7729], ["O", 0.4237, 0.053, 0.772], ["Zr", 0.725, 0.0283, 0.8641], ["O", 0.898, 0.3462, 0.4772], ["O", 0.2204, 0.9473, 0.5422], ["O", 0.8967, 0.0234, 0.8866], ["O", 0.3542, 0.2536, 0.8077], ["O", 0.0561, 0.3946, 0.9159], ["O", 0.1462, 0.2214, 0.5516], ["O", 0.8675, 0.9146, 0.4663], ["Sc", 0.6057, 0.3786, 0.7554], ["O", 0.3808, 0.7964, 0.5908], ["Zr", 0.388, 0.5909, 0.7561], ["O", 0.514, 0.6376, 0.5467], ["Zr", 0.6656, 0.4751, 0.8426], ["O", 0.1602, 0.7804, 0.616], ["O", 0.8329, 0.9412, 0.9706], ["Zr", 0.7988, 0.0486, 0.7697], ["Zr", 0.0315, 0.129, 0.9001], ["O", 0.3351, 0.5425, 0.8724], ["O", 0.1079, 0.5916, 0.4707], ["O", 0.2243, 0.4913, 0.5617], ["O", 0.6756, 0.8771, 0.5256], ["O", 0.3305, 0.1542, 0.7039], ["O", 0.1604, 0.015, 0.6991], ["Zr", 0.8453, 0.5352, 0.5874], ["Zr", 0.1167, 0.5025, 0.7867], ["O", 0.4686, 0.964, 0.693], ["O", 0.6866, 0.1348, 0.9043], ["O", 0.3564, 0.5971, 0.6232], ["O", 0.0494, 0.5236, 0.8397], ["Zr", 0.8811, 0.3852, 0.9205], ["O", 0.6492, 0.1351, 0.7676], ["O", 0.0702, 0.1351, 0.9589], ["O", 0.2414, 0.7517, 0.8903], ["Zr", 0.6209, 0.6961, 0.7947], ["Zr", 0.1069, 0.5408, 0.5291], ["Zr", 0.3153, 0.994, 0.7245], ["Zr", 0.548, 0.8164, 0.712], ["Zr", 0.8307, 0.5103, 0.7684], ["O", 0.678, 0.735, 0.9491], ["O", 0.6759, 0.1018, 0.4716], ["O", 0.8931, 0.1479, 0.6456], ["Zr", 0.9377, 0.777, 0.5524], ["O", 0.6998, 0.8134, 0.6918], ["Zr", 0.4104, 0.907, 0.6362], ["Zr", 0.3698, 0.224, 0.6482], ["O", 0.7147, 0.3554, 0.9423], ["O", 0.2306, 0.6312, 0.776], ["O", 0.3846, 0.4332, 0.7677], ["O", 0.0077, 0.3221, 0.6932], ["O", 0.705, 0.8872, 0.8956], ["O", 0.0643, 0.0254, 0.6061], ["Sc", 0.4238, 0.4801, 0.6611], ["O", 0.724, 0.552, 0.5529], ["O", 0.7487, 0.3488, 0.8678], ["O", 0.2221, 0.4289, 0.8246], ["Zr", 0.1641, 0.4763, 0.886], ["Zr", 0.3342, 0.1815, 0.8891], ["O", 0.3185, 0.3537, 0.8916], ["Zr", 0.9602, 0.9109, 0.8479], ["O", 0.5537, 0.3524, 0.8126], ["O", 0.5283, 0.9815, 0.6072], ["O", 0.8347, 0.5193, 0.8302], ["O", 0.2494, 0.5533, 0.939], ["O", 0.1955, 0.8793, 0.9463], ["O", 0.339, 0.5903, 0.6989], ["Zr", 0.1286, 0.9216, 0.6503], ["O", 0.8962, 0.7832, 0.8843], ["O", 0.3009, 0.0684, 0.93], ["Zr", 0.7802, 0.005, 0.5077], ["O", 0.1662, 0.1891, 0.8717], ["O", 0.5912, 0.8584, 0.7703], ["O", 0.3171, 0.1819, 0.5933], ["O", 0.857, 0.542, 0.9098], ["O", 0.3146, 0.0487, 0.8492], ["Zr", 0.4587, 0.9154, 0.805], ["Zr", 0.825, 0.8142, 0.9378], ["O", 0.9351, 0.2277, 0.5745], ["Zr", 0.3927, 0.4099, 0.8339], ["O", 0.4868, 0.7661, 0.6575], ["O", 0.896, 0.3699, 0.9792], ["O", 0.8902, 0.1317, 0.4969], ["O", 0.8116, 0.9379, 0.8181], ["O", 0.5763, 0.5329, 0.6341], ["Zr", 0.1591, 0.0894, 0.818], ["Sc", 0.225, 0.8037, 0.7784], ["O", 0.9672, 0.3892, 0.7799], ["O", 0.2861, 0.7258, 0.5081], ["O", 0.0263, 0.9893, 0.8], ["O", 0.3205, 0.8305, 0.8273], ["O", 0.6583, 0.6407, 0.8568], ["Zr", 0.665, 0.9279, 0.5859], ["O", 0.1643, 0.3865, 0.7424], ["O", 0.7954, 0.1466, 0.8216], ["Zr", 0.9982, 0.2528, 0.5181], ["O", 0.0982, 0.3858, 0.4993], ["Zr", 0.1965, 0.0763, 0.5763], ["Zr", 0.2415, 0.7933, 0.557], ["O", 0.0185, 0.2069, 0.8127], ["O", 0.3106, 0.3562, 0.6866], ["O", 0.4927, 0.2499, 0.7448]]}, "definitions": "The barrier for holes is the channel's valence edge less the insulator's, and that for electrons is the insulator's conduction edge less the channel's. By our own rule, the glass's valence edge passes over one filled level for every 20 anions, which in oxides usually puts it 0.2 to 0.7 eV under the highest, and with nitrogen can put it further. Its conduction edge passes over up to as many empty levels that are spread over fewer than ten atoms.", "run_times": ["r²SCAN and HSE06 on the channel's crystal in our DFT code (8 atoms): 52 s on 16 vCPUs (AMD EPYC).", "melt, quench and vibrations of the glass with PET-MAD, 6 runs (103 atoms): 1,187 to 2,094 s each on 4 vCPUs (AMD EPYC, Intel Xeon).", "r²SCAN relaxation of the glass in our DFT code, 6 runs (103 atoms): 127 to 1,680 s each on 16 vCPUs (AMD EPYC, Intel Xeon).", "levels of the glass in our DFT code, once with HSE06 and twice with dielectric-dependent PBE0, 6 runs (103 atoms): 206 to 635 s each on 16 vCPUs (AMD EPYC, Intel Xeon).", "melt and quench of the insulator on the channel with PET-MAD, 10 runs (262 atoms): 1,004 to 2,308 s each on 16 vCPUs (AMD EPYC).", "r²SCAN relaxation of the stack in our DFT code, 10 runs (262 atoms): 303 to 997 s each on 16 vCPUs (AMD EPYC, Intel Xeon)."]}